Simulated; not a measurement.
{"formula": "Cr2O5", "space_group": "P-1", "property": "altermagnetism and spin splitting", "method": {"name": "r²SCAN+U+rVV10 (U = 1 eV on Cr)", "program": "dft", "known_error": "Its classing of a given order agreed with a second analysis for all 137 antiferromagnets in our tests, so it is as sure as the calculated order and structure."}, "notes": ["The remaining notes are on the crystal's structure and ground state.", "r²SCAN+U+rVV10 can choose the wrong magnetic order, or give one to a crystal that really has none."], "caution": "The crystal's structure or ground state is in some doubt; see the notes after the results.", "structure": {"cell": {"a": 4.702, "b": 6.168, "c": 6.477, "alpha": 77.2, "beta": 88.82, "gamma": 87.67}, "sites": [["Cr", "2i", 0.3702, 0.1917, 0.3385], ["Cr", "2i", 0.3898, 0.7302, 0.1803], ["O", "2i", 0.058, 0.7409, 0.1756], ["O", "2i", 0.0424, 0.2064, 0.3601], ["O", "2i", 0.4914, 0.885, 0.3773], ["O", "2i", 0.5007, 0.4634, 0.3084], ["O", "2i", 0.4378, 0.206, 0.0571]], "relaxed_in": "r²SCAN+U+rVV10 (U = 1 eV on Cr)", "starting_structure": "a guess, made by putting other elements into another crystal's structure, and relaxing or resizing it with learned potentials"}, "values": {"is_altermagnet": false, "largest_spin_moment_within_a_sphere_μB": 0.75}, "ground_state": {"method": "r²SCAN+U+rVV10", "program": "dft", "energy_above_hull_meV_per_atom": 169, "magnetic_order": "antiferromagnetic"}, "notes_on_the_results": {"notes": ["In the calculated order, spins are parallel out to 3.23 Å, and opposed in all of the Cr1–Cr2 pairs at 3.26 Å and in none at 3.47 Å. An element's sites are numbered as they come in the structure. The real crystal's pattern can be another.", "It isn't an altermagnet, since a translation takes one spin's atoms to the other's, which makes the two spins' bands the same at every k-point. None of the orders that were searched is one.", "The remaining notes are on the crystal's structure and ground state.", "The crystal's relaxation moved far from the starting structure.", "Another structure of this formula, one from the Materials Project in space group Pmmn, lies 58 meV per atom below the crystal.", "In our tests on oxides of tetravalent or pentavalent Cr, so narrow a gap in r²SCAN with a U was typically a quarter of HSE06's. So it may be several times too narrow, though the only one that we could set against measurement was too wide."]}}